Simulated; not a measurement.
{"formula": "SrZnO2", "space_group": "Pnma", "property": "Seebeck coefficient against doping and temperature", "of": {"carriers": "electrons"}, "method": {"name": "Boltzmann equation at a constant relaxation time, on HSE06's bands with spin–orbit coupling, as our own script fitted them to its levels and r²SCAN's", "program": "The DFT code and BoltzTraP2 26.3.1", "known_error": "In our only tests with gaps over 1 eV in r²SCAN, on three oxides and TiCoSb, whose gaps reach 2.2 eV, it fell short of all 14 measured coefficients, typically by a third. Our checks add no k-points between the lines that a note describes, so a value can occasionally be off by several times what they show, above all where many bands cross near an edge, as in a supercell."}, "notes": ["Each mass is that of one parabolic band with as many electrons and the same conductivity or Seebeck coefficient.", "The values without an axis are for grains of all orientations side by side.", "While one sign of carrier conducts, the coefficient depends on how the relaxation time changes with energy, and not on its length. The second set of values has scattering in proportion to the density of states, which in doped crystals missed measurements by more, nearly always falling short, and sometimes had the wrong sign.", "The highest power factor is sought among the dopings of 10¹⁷ to 10²¹ per cm³ that give the coefficient the carriers' own sign, and leave the Fermi level within 0.5 eV of the gap.", "Doping only moves the Fermi level in the static crystal's bands, which is crude at 10²¹ per cm³. Phonon drag and polarons are left out, and whether the crystal can be so doped or so heated isn't calculated.", "The remaining notes are on the crystal's structure and ground state.", "The gap in r²SCAN is typically 20 to 30% too narrow, by our tests."], "caution": "Some of these results are doubtful; see the notes after them.", "structure": {"cell": {"a": 5.818, "b": 3.337, "c": 11.331}, "sites": [["Sr", "4c", 0.1924, 0.25, 0.1311], ["Zn", "4c", 0.2935, 0.25, 0.8689], ["O", "4c", 0.049, 0.25, 0.7418], ["O", "4c", 0.2619, 0.25, 0.4585]], "relaxed_in": "r²SCAN", "starting_structure": "a measured one from the Crystallography Open Database"}, "values": {"net_doping_per_cm3": [1e+18, 1e+19, 1e+20, 1e+21], "seebeck_coefficient_microvolt_per_K": {"300 K": [-356, -171, -49, null], "600 K": [-446, -253, -93, null], "900 K": [-500, -305, -130, null]}, "seebeck_coefficient_with_scattering_by_density_of_states_microvolt_per_K": {"300 K": [-311, -132, -29, null], "600 K": [-398, -207, -59, null], "900 K": [-449, -255, -88, null]}, "seebeck_coefficient_by_axis_microvolt_per_K": {"a": {"300 K": [-356, -171, -49, null], "600 K": [-446, -253, -93, null], "900 K": [-501, -305, -130, null]}, "b": {"300 K": [-356, -171, -49, null], "600 K": [-446, -253, -93, null], "900 K": [-500, -304, -130, null]}, "c": {"300 K": [-356, -171, -49, null], "600 K": [-446, -253, -93, null], "900 K": [-500, -305, -131, null]}}, "conductivity_over_relaxation_time_1e18_per_ohm_m_s": {"300 K": [0.081, 0.8, 7.4, null], "600 K": [0.078, 0.78, 7.3, null], "900 K": [0.075, 0.75, 7.1, null]}, "conductivity_over_relaxation_time_by_axis_1e18_per_ohm_m_s": {"a": {"300 K": [0.079, 0.78, 7.2, null], "600 K": [0.076, 0.76, 7.1, null], "900 K": [0.074, 0.73, 7.0, null]}, "b": {"300 K": [0.09, 0.89, 8.3, null], "600 K": [0.087, 0.86, 8.1, null], "900 K": [0.084, 0.84, 7.9, null]}, "c": {"300 K": [0.074, 0.73, 6.7, null], "600 K": [0.071, 0.7, 6.6, null], "900 K": [0.069, 0.68, 6.5, null]}}, "fermi_level_above_the_conduction_band_bottom_eV": {"300 K": [-0.04, 0.03, 0.21, null], "600 K": [-0.14, -0.01, 0.21, null], "900 K": [-0.26, -0.07, 0.19, null]}, "conductivity_mass_in_electron_masses": {"300 K": [0.35, 0.35, 0.38, null], "600 K": [0.36, 0.36, 0.39, null], "900 K": [0.37, 0.38, 0.4, null]}, "seebeck_mass_in_electron_masses": {"300 K": [0.34, 0.34, 0.35, null], "600 K": [0.35, 0.35, 0.36, null], "900 K": [0.35, 0.35, 0.36, null]}, "highest_power_factor_over_relaxation_time_1e10_W_per_m_K2_s": {"300 K": 2.4, "600 K": 6.7, "900 K": 12}, "doping_at_that_power_factor_per_cm3": {"300 K": 2e+19, "600 K": 5e+19, "900 K": 1e+20}, "seebeck_coefficient_at_that_power_factor_microvolt_per_K": {"300 K": -134, "600 K": -133, "900 K": -133}, "gap_of_these_bands_eV": 3.85}, "ground_state": {"method": "r²SCAN", "program": "dft", "energy_above_hull_meV_per_atom": 0, "magnetic_order": "none"}, "notes_on_the_results": {"notes": ["The bands are r²SCAN's, corrected by a fit to HSE06's own levels at 39 k-points. Near the edges the fit misses a point that is left out of it by about 4 meV, on average.", "The bands have a gap of 3.85 eV, against a gap of 2.78 eV in r²SCAN with spin–orbit coupling.", "Within 0.3 eV of their bottom, the conduction bands have minima at Γ (one valley).", "The sums count the calculated bands' states within 1.2 eV of the band edges, with BoltzTraP2's limit on the Fermi function's argument (fd._FD_XMAX) set to 60. For the second set, our script finds the mean squared velocity at each energy in bins of 0.005 meV, on up to eight randomly shifted k-meshes.", "BoltzTraP2 interpolated the bands from 725 k-points that symmetry leaves distinct, and misses further points near the edges by about 1 meV. The crystal's lattice planes lie up to 11.3 Å apart, so each k-point near a band edge was put on a line of 16 across the zone, at right angles to those planes. As a check, the sums were repeated with lines of half as many, and with a Fourier series that is smoother from one line to the next, each time with other random shifts. That changes the given tables of Seebeck coefficients and conductivities by 2% or less, with a coefficient's size taken as at least 86 μV/K and at most 500.", "A null Seebeck coefficient at one doping is where the Fermi level would lie over 0.5 eV beyond the gap, which wasn't calculated.", "The remaining notes are on the crystal's structure and ground state.", "Learned potentials relaxed some other structures of this formula and put them higher, and DFT didn't calculate them, so one may still be lower."]}, "run_times": {"this_property": ["r²SCAN+SOC single point with band energies, 10 runs (16 atoms, 40 k-points): from 58 s (bands at 9 k-points) to 13 min (bands at 105 k-points) on 16 vCPUs, summing to 41 min.", "Gaussian-process model of a hybrid's correction to the bands, 3 runs: 1 to 2 s each on 4 vCPUs (Intel Xeon), summing to 5 s.", "HSE06+SOC single point with band energies, 2 runs (16 atoms, 20 k-points, light settings): 6.2 min (bands at 12 k-points) and 8.1 min (bands at 18 k-points) on 16 vCPUs (AMD EPYC).", "BoltzTraP2, band interpolation and Boltzmann transport, 3 runs (16 atoms, 15 bands): from 30 s (393 irreducible k-points) to 47 s (725 irreducible k-points) on 4 vCPUs (AMD EPYC), summing to 2.0 min.", "BoltzTraP2, band interpolation and search for valleys (16 atoms, 15 bands, 205 irreducible k-points): 5 s on 4 vCPUs (AMD EPYC).", "Together these used 15 vCPU-hours."]}}